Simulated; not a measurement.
{"formula": "Y3Co3Si7", "space_group": "Amm2", "property": "phonon-limited electrical resistivity", "method": {"name": "Harmonic phonons and their coupling to the electrons by linear response in r²SCAN, without spin–orbit coupling, and then the Boltzmann equation, whose result our own script scales to the converged plasma energy", "program": "dft", "known_error": "In our tests it gave 0.35 to 1.6 times the measured resistivities of 37 compounds, and typically 0.85 times."}, "notes": ["The mesh of phonons stands for a supercell 16 Å wide. The electrons' smearing of 0.4 eV, with which the phonons were calculated, can hide a weak charge-density wave. For the sums over the Fermi surface, the phonons and their coupling were interpolated onto a much denser mesh.", "The resistivity that is given without an axis is the inverse of the conductivity's mean over directions, the mean free path is a mean too, and the plasma energy a root mean square.", "In our tests on 20 superconductors, λ in r²SCAN was typically 1.5 times the value inferred from experiment.", "The remaining notes are on the crystal's structure and ground state.", "r²SCAN puts the magnetic metals Cr, Fe and Co too low in energy beside many of their compounds, so one that has been made can seem unstable, most of all where that element is among its competing phases."], "caution": "Some of these results are doubtful; see the notes after them.", "values": {"resistivity_300K_microohm_cm": 76, "resistivity_by_axis_300K_microohm_cm": {"a": 61, "b": 53, "c": 220}, "resistivity_rise_300K_percent_per_K": 0.36, "resistivity_77K_microohm_cm": 13, "resistivity_of_8nm_wire_along_best_of_three_axes_300K_microohm_cm": 66, "current_weighted_mean_free_path_300K_nm": 2.7, "drude_lifetime_300K_fs": 5.5, "electronic_thermal_conductivity_by_wiedemann_franz_300K_W_per_m_K": 9.7, "plasma_energy_eV": 3.4, "plasma_energy_by_axis_eV": {"a": 3.9, "b": 4.1, "c": 2.1}, "root_mean_square_fermi_speed_1e6_m_per_s": 0.41, "states_of_both_spins_at_fermi_level_per_eV_per_atom": 0.44, "electron_phonon_coupling_lambda": 0.81, "transport_electron_phonon_coupling": 0.87, "phonon_energy_below_which_half_of_the_transport_coupling_lies_meV": 11, "phonon_energy_below_which_half_of_the_resistivity_at_77K_lies_meV": 8.8}, "structure": {"cell": {"a": 4.023, "b": 3.981, "c": 25.696}, "sites": [["Y", "2a", 0, 0, 0], ["Y", "2a", 0, 0, 0.3686], ["Y", "2b", 0.5, 0, 0.6833], ["Co", "2a", 0, 0, 0.1323], ["Co", "2b", 0.5, 0, 0.5453], ["Co", "2b", 0.5, 0, 0.8165], ["Si", "2a", 0, 0, 0.2156], ["Si", "2a", 0, 0, 0.5895], ["Si", "2a", 0, 0, 0.7774], ["Si", "2b", 0.5, 0, 0.0897], ["Si", "2b", 0.5, 0, 0.2771], ["Si", "2b", 0.5, 0, 0.4594], ["Si", "2b", 0.5, 0, 0.9046]], "relaxed_in": "r²SCAN", "starting_structure": "a calculated one, made by putting other elements into a structure from the Materials Project or the Crystallography Open Database and relaxing it with the learned potential PET-OMat"}, "ground_state": {"method": "r²SCAN", "program": "dft", "energy_above_hull_meV_per_atom": 10, "magnetic_order": "none"}, "notes_on_the_results": {"notes": ["In μΩ cm, the resistivity is 1207 times the transport coupling, λ_tr, over the square of the plasma energy in eV, times 0.95 for how fully 300 K excites the phonons, and times 0.89 for the rest: the current favours the states that scatter least, and the bands change within kT of the Fermi level. The rise with temperature and the value at 77 K are by Ziman's formula, which at 77 K lay 10 to 80% above the full Boltzmann equation in our tests.", "The mean free path is so short that a real crystal's resistivity would begin to saturate, below the value given. The wire is a square one along b, the best of three directions at right angles, whose walls scatter every electron diffusely. Wires in other directions may differ: in our two tests on cubic metals, they gave up to 7% more in NiAl, and about twice as much in ReO₃.", "The mean free path isn't scaled to the converged plasma energy, and its convergence with the mesh for the Fermi surface wasn't checked. With an eighth of the points on the mesh for the Fermi surface, the resistivity comes out within 1%, and the wire's differs by 1%. The full mesh's density of states is within 3% of the converged one. There were 2 runs, in which the phonons' mesh, the k-points and the Fermi surface's mesh stood for supercells of the following widths. At 12, 36 and 96 Å, the softest phonons depended much on their interpolation, and λ was 0.84. The run at 16, 32 and 97 Å gave this result. At q = (0, 0, 1), q = (0, 0.5, 0.5), q = (0.5, 0, 1) and q = (0.5, 0.5, 0.5) in the reciprocal axes of the cell that is given, where a distortion would double the primitive cell, the phonons are merely interpolated, so an instability there could be missed."]}, "run_times": {"this_property": ["r²SCAN single point (13 atoms, 60 k-points): 21 s on 4 vCPUs (Intel Xeon).", "r²SCAN single point (13 atoms, 560 k-points): 19 s on 16 vCPUs (Intel Xeon).", "r²SCAN relaxation (13 atoms, 200 k-points, 3 steps): 10 s on 16 vCPUs (AMD EPYC).", "r²SCAN DFPT electron–phonon coupling with its ground state, Boltzmann resistivity and Eliashberg equations, 2 runs (13 atoms): 61 min (243 k-points, 9-point q-mesh, 4,608-point fine k- and q-mesh) and 78 min (160 k-points, 20-point q-mesh, 4,320-point fine k- and q-mesh) on 60 vCPUs (Intel Xeon).", "Together these used 140 vCPU-hours."]}}